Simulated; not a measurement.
{"formula": "Y2Ni3Si5", "space_group": "Ibam", "property": "plasma frequency and Fermi velocity", "method": {"name": "r²SCAN", "program": "The DFT code and BoltzTraP2 26.3.1", "known_error": "In our tests on 28 metals, its plasma frequencies missed the measured ones by 13% in the median and were mostly too high, most of all in the magnets Fe and FeSn, at 1.7 and 2.6 times the measured."}, "notes": ["BoltzTraP2 interpolated the bands from 6141 irreducible k-points. The sums over the Fermi surface are at 300 K, without spin–orbit coupling. The plasma frequency is Drude's, unscreened. All electrons are taken to have one mean free path λ, which isn't calculated. Correlations that make electrons heavier are left out."], "structure": {"cell": {"a": 9.553, "b": 11.052, "c": 5.637}, "sites": [["Y", "8j", 0.2371, 0.3693, 0], ["Ni", "4a", 0, 0, 0.25], ["Ni", "8j", 0.1136, 0.6334, 0], ["Si", "4b", 0.5, 0, 0.25], ["Si", "8g", 0, 0.236, 0.25], ["Si", "8j", 0.1503, 0.108, 0]], "relaxed_in": "r²SCAN", "starting_structure": "a calculated one from the Materials Project"}, "values": {"plasma_frequency_eV": 3.34, "rms_fermi_velocity_1e5_m_per_s": 5.15, "resistivity_times_mean_free_path_1e-16_ohm_m2": 24.2, "lowest_plasma_frequency_eV": 2.67, "highest_plasma_frequency_eV": 3.74, "resistivity_times_mean_free_path_along_best_axis_1e-16_ohm_m2": 19.5, "resistivity_times_mean_free_path_along_worst_axis_1e-16_ohm_m2": 36.0}, "ground_state": {"method": "r²SCAN", "program": "dft", "energy_above_hull_meV_per_atom": 0, "magnetic_order": "none"}, "notes_on_the_results": {"notes": ["The plasma frequency is 3.74 eV along c, 3.53 along b and 2.67 along a, with a root mean square of 3.34.", "The resistivity times λ is 19.5 × 10⁻¹⁶ Ω m² along c, 22.2 along b and 36.0 along a, with a harmonic mean of 24.2."]}, "run_times": {"this_property": ["r²SCAN single point with band energies, 19 runs (20 atoms, 144 k-points): from 12 s (bands at 54 k-points) to 63 s (bands at 726 k-points) on 16 vCPUs (AMD EPYC), summing to 14 min.", "BoltzTraP2, band interpolation and Boltzmann transport, 5 runs (20 atoms, 5 bands): from 4 s (54 irreducible k-points) to 35 s (2,178 irreducible k-points) on 4 vCPUs (AMD EPYC), summing to 56 s.", "BoltzTraP2, band interpolation and Boltzmann transport (20 atoms, 5 bands, 6,141 irreducible k-points): 1.8 min on 32 vCPUs (Intel Xeon).", "Together these used 4.8 vCPU-hours."]}}